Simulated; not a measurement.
{"formula": "Ti2AlC", "space_group": "P6_3/mmc", "property": "the elastic constants, and the bulk, shear and Young's moduli", "method": {"name": "small strains, starting from the crystal as relaxed in PBE", "program": "our DFT code", "run_in": "PBE", "as_run": ["Our DFT code strained the relaxed crystal, in PBE."], "in_general": "The cell is strained slightly along each independent direction, its atoms are relaxed, and the elastic constants are read from the stresses, in the ground state's own method and magnetic order. The moduli are Hill's means for a dense polycrystal at 0 K. They say how a perfect crystal gives at first, and nothing of when it yields or breaks. Our DFT code, VASP or ABINIT gives the forces and stresses, and our own scripts fit the constants to them. Outside our DFT code they also relax the atoms, and they correct VASP's stress for its cutoff."}, "notes": ["Our DFT code strained the relaxed crystal, in PBE."], "structure": {"cell": {"a": 3.066, "c": 13.746}, "sites": [["Ti", "4f", "1/3", "2/3", 0.5832], ["Al", "2c", "1/3", "2/3", 0.25], ["C", "2a", 0, 0, 0]], "relaxed_in": "PBE", "starting_structure": "a calculated one from the Materials Project"}, "values": {"bulk_modulus_in_GPa": 137, "shear_modulus_in_GPa": 114, "Young's_modulus_in_GPa": 267}, "notes_on_the_results": {"notes": ["Elastic constants in GPa (atoms relaxed under strains of about 2%, x along a and y in the plane of a and b): C₁₁ = 303, C₁₂ = 62.2, C₁₃ = 59.6, C₃₃ = 270, C₄₄ = 109.", "A polycrystal, by Hill's mean: bulk modulus 137 GPa, shear modulus 114 GPa, Young's modulus 267 GPa, Poisson's ratio 0.18."]}, "run_times": {"this_calculation": ["Our DFT code, PBE relaxation in a fixed cell for the elastic constants, 4 runs (8 atoms, 2,420 k-points): from 6 s (3 steps) to 32 s (4 steps) on 16 vCPUs, summing to 74 s."]}}